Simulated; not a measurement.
{"formula": "Cs2AuBr7", "space_group": "I4/mmm", "property": "electric field gradients and quadrupole couplings", "method": {"name": "r²SCAN+rVV10", "program": "dft", "known_error": "These runs use's own PAW data, which differ from the ground state's."}, "notes": ["The gradients are for atoms at rest. Vzz is the tensor's principal value of largest size. A coupling is the size of eQVzz/h, for the isotope's tabulated quadrupole moment Q (Stone, IAEA, INDC(NDS)-0833, 2021). A site's number counts its element's sites in the structure's order.", "Spin–orbit coupling is left out, which can move the gradients at and beside Au. In our tests it moved some heavy elements' by next to nothing, and Bi's in Bi₂Se₃ by over half.", "The remaining notes are on the crystal's structure and ground state.", "In our tests on compounds of Rh, Ir, Pd, Pt or Au with oxygen or a halogen, the gap in r²SCAN+rVV10 was typically 30 to 50% narrower than HSE06's, which may itself be too wide."], "structure": {"cell": {"a": 7.983, "c": 11.236}, "sites": [["Cs", "4d", 0, 0.5, 0.25], ["Au", "2a", 0, 0, 0], ["Br", "2b", 0, 0, 0.5], ["Br", "4e", 0, 0, 0.2727], ["Br", "8h", 0.2181, 0.2181, 0]], "relaxed_in": "r²SCAN+rVV10", "starting_structure": "a calculated one from the Alexandria database"}, "values": {"sites": {"Cs": {"Vzz_1e21_V_per_m2": 0.102, "asymmetry": 0.0, "isotope": "133Cs", "quadrupole_coupling_size_MHz": 0.0084, "highest_NQR_line_MHz": 0.0018}, "Au": {"Vzz_1e21_V_per_m2": 4.98, "asymmetry": 0.0, "Vzz_axis": "along c", "isotope": "197Au", "quadrupole_coupling_size_MHz": 65.9, "highest_NQR_line_MHz": 33.0}, "Br1": {"Vzz_1e21_V_per_m2": 94.6, "asymmetry": 0.0, "isotope": "79Br", "quadrupole_coupling_size_MHz": 706, "highest_NQR_line_MHz": 353}, "Br2": {"Vzz_1e21_V_per_m2": 53.4, "asymmetry": 0.0, "isotope": "79Br", "quadrupole_coupling_size_MHz": 399, "highest_NQR_line_MHz": 199}, "Br3": {"Vzz_1e21_V_per_m2": 55.1, "asymmetry": 0.08, "isotope": "79Br", "quadrupole_coupling_size_MHz": 412, "highest_NQR_line_MHz": 206}}}, "ground_state": {"method": "r²SCAN+rVV10", "program": "dft", "energy_above_hull_meV_per_atom": 2, "magnetic_order": "none"}, "notes_on_the_results": {"notes": ["By Löwdin's projections in the DFT code, Au's d orbitals hold 9.37 electrons, and dxy + dx²−y² − (dxz + dyz)/2 − dz² is −0.43, with z along the axis of Vzz. These counts move charge from anions to cations, so they compare only between sites with like neighbours, and to about 0.03 electron. A positive imbalance makes Vzz more positive, but uneven p orbitals, which aren't counted, often outweigh it.", "The gradient at Au is less sure than the known error says. Those of linear gold(I) were 11 to 38% too small, and those of square-planar gold(III) up to 1.9 mm/s off, most of all where the measured one is near zero."]}, "run_times": {"this_property": ["r²SCAN+rVV10 single point with electric field gradients (10 atoms, 5×5×5 k-mesh): 25 s on 4 vCPUs (Intel Xeon).", "r²SCAN+rVV10 single point (10 atoms, 5×5×5 k-mesh): 16 s on 4 vCPUs (AMD EPYC).", "Together these used 2.7 vCPU-minutes."]}}